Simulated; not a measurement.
{"formula": "CaTi2IrO8", "space_group": "Cmmm", "property": "electric field gradients and quadrupole couplings", "method": {"name": "r²SCAN", "program": "dft", "known_error": "These runs use the DFT code's usual PAW data, as the ground state did."}, "notes": ["The gradients are for atoms at rest. Vzz is the tensor's principal value of largest size. A coupling is the size of eQVzz/h, for the isotope's tabulated quadrupole moment Q (Stone, IAEA, INDC(NDS)-0833, 2021). A site's number counts its element's sites in the structure's order.", "Spin–orbit coupling is left out, which can move the gradients at and beside Ir. In our tests it moved some heavy elements' by next to nothing, and Bi's in Bi₂Se₃ by over half.", "The gradients are those of the magnetic state, whose order, uneven filling of the orbitals or slight distortion can give a site a gradient or an asymmetry that the structure's symmetry forbids. Where it makes a site's atoms differ, the largest is given. An NQR line leaves out the hyperfine field of that order, which would split it.", "The gradient at Ir depends on how its open d shell is filled, which spin–orbit coupling, left out here, can change. In our tests on four salts of Fe with nearly degenerate d orbitals, the splittings were mostly 1.6 to 3 times too large.", "The remaining notes are on the crystal's structure and ground state.", "The ground state's two gaps alone don't show whether spin–orbit coupling has inverted the bands.", "The magnetic orders were compared without spin–orbit coupling, which is strong on Ir, and can change which is lowest.", "r²SCAN can choose the wrong magnetic order, or give one to a crystal that really has none."], "caution": "Some of these results are doubtful; see the notes after them.", "values": {"sites": {"Ca": {"Vzz_1e21_V_per_m2": 2.94, "asymmetry": 0.98, "isotope": "43Ca", "quadrupole_coupling_size_MHz": 2.9, "highest_NQR_line_MHz": 0.557}, "Ti": {"Vzz_1e21_V_per_m2": 4.11, "asymmetry": 0.91, "isotope": "49Ti", "quadrupole_coupling_size_MHz": 24.5, "highest_NQR_line_MHz": 4.78}, "Ir": {"Vzz_1e21_V_per_m2": -11.4, "asymmetry": 0.57, "Vzz_axis": "along a", "isotope": "191Ir", "quadrupole_coupling_size_MHz": 226, "highest_NQR_line_MHz": 119}, "O1": {"Vzz_1e21_V_per_m2": 1.69, "asymmetry": 0.14, "isotope": "17O", "quadrupole_coupling_size_MHz": 1.05, "highest_NQR_line_MHz": 0.312}, "O2": {"Vzz_1e21_V_per_m2": 8.2, "asymmetry": 0.34, "isotope": "17O", "quadrupole_coupling_size_MHz": 5.07, "highest_NQR_line_MHz": 1.49}, "O3": {"Vzz_1e21_V_per_m2": 7.39, "asymmetry": 0.09, "isotope": "17O", "quadrupole_coupling_size_MHz": 4.58, "highest_NQR_line_MHz": 1.37}}}, "structure": {"cell": {"a": 6.522, "b": 6.732, "c": 6.237}, "sites": [["Ca", "2a", 0, 0, 0], ["Ti", "4l", 0, 0.5, 0.2387], ["Ir", "2d", 0, 0, 0.5], ["O", "4i", 0, 0.3254, 0], ["O", "4j", 0, 0.2896, 0.5], ["O", "8o", 0.2107, 0, 0.2874]], "relaxed_in": "r²SCAN", "starting_structure": "a calculated one from the Alexandria database"}, "ground_state": {"method": "r²SCAN", "program": "dft", "energy_above_hull_meV_per_atom": 105, "magnetic_order": "antiferromagnetic"}, "notes_on_the_results": {"notes": ["By Löwdin's projections in the DFT code, Ir's d orbitals hold 6.55 electrons, and dxy + dx²−y² − (dxz + dyz)/2 − dz² is 0.00, with z along the axis of Vzz. These counts move charge from anions to cations, so they compare only between sites with like neighbours, and to about 0.03 electron. A positive imbalance makes Vzz more positive, but uneven p orbitals, which aren't counted, often outweigh it.", "The gradient at Ir is less sure than the known error says.", "Where the asymmetry is near 1, Vzz's sign and axis say little.", "The remaining notes are on the crystal's structure and ground state.", "Without a U, the gap in r²SCAN of a compound with moments on an open d shell can be several times too narrow."]}, "run_times": {"this_property": ["r²SCAN single point with electric field gradients (24 atoms, 384 k-points, spin-polarised): 34 s on 16 vCPUs (Intel Xeon).", "r²SCAN single point (24 atoms, 384 k-points, spin-polarised): 40 s on 16 vCPUs (AMD EPYC).", "Together these used 20 vCPU-minutes."]}}